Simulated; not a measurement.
{"formula": "MoFeRh2", "space_group": "I4/mmm", "property": "plasma frequency and Fermi velocity", "method": {"name": "r²SCAN", "program": "The DFT code and BoltzTraP2 26.3.1", "known_error": "In our tests on 28 metals, its plasma frequencies missed the measured ones by 13% in the median and were mostly too high, most of all in the magnets Fe and FeSn, at 1.7 and 2.6 times the measured."}, "notes": ["BoltzTraP2 interpolated the bands from 301 irreducible k-points. The sums over the Fermi surface are at 300 K, without spin–orbit coupling. The plasma frequency is Drude's, unscreened. All electrons are taken to have one mean free path λ, which isn't calculated. Correlations that make electrons heavier are left out.", "These are the figures of the magnetic order that is given, and can change much with that order.", "The remaining notes are on the crystal's structure and ground state.", "r²SCAN puts the magnetic metals Cr, Fe and Co too low in energy beside many of their compounds, so one that has been made can seem unstable, most of all where that element is among its competing phases.", "r²SCAN can give a metal moments that are too large, or that the real one lacks, and can choose the wrong order."], "caution": "The crystal's structure or ground state is in some doubt; see the notes after the results.", "structure": {"cell": {"a": 3.846, "c": 7.454}, "sites": [["Mo", "2a", 0, 0, 0], ["Fe", "2b", 0, 0, 0.5], ["Rh", "4d", 0, 0.5, 0.25]], "relaxed_in": "r²SCAN", "starting_structure": "a calculated one from the Alexandria database"}, "values": {"plasma_frequency_eV": 5.94, "rms_fermi_velocity_1e5_m_per_s": 5.38, "resistivity_times_mean_free_path_1e-16_ohm_m2": 8.04, "lowest_plasma_frequency_eV": 5.79, "highest_plasma_frequency_eV": 6.02, "resistivity_times_mean_free_path_along_best_axis_1e-16_ohm_m2": 7.76, "resistivity_times_mean_free_path_along_worst_axis_1e-16_ohm_m2": 8.68, "spin_polarisation_of_current_percent": -13}, "ground_state": {"method": "r²SCAN", "program": "dft", "energy_above_hull_meV_per_atom": 62, "magnetic_order": "ferromagnetic", "kind_of_order_is_decided_in_this_method": false}, "notes_on_the_results": {"notes": ["The plasma frequency is 6.02 eV in the ab plane and 5.79 along c, with a root mean square of 5.94.", "The resistivity times λ is 7.76 × 10⁻¹⁶ Ω m² in the ab plane and 8.68 along c, with a harmonic mean of 8.04.", "The mean plasma frequency is 3.92 eV for the majority spin and 4.47 eV for the minority spin, which add in squares. In these sums the two spins have 0.22 and 0.42 states per eV and atom, with root-mean-square velocities of 6.01 and 5.01 × 10⁵ m/s. With one relaxation time, the current's spin polarisation is 13%, in favour of the minority spin.", "The remaining notes are on the crystal's structure and ground state.", "The magnetic order is undecided, since the lowest states are too close to rank with confidence."]}, "run_times": {"this_property": ["r²SCAN single point with band energies, 3 runs (4 atoms, 3,888 k-points, spin-polarised): from 10 s (bands at 163 k-points) to 15 s (bands at 320 k-points) on 16 vCPUs (AMD EPYC), summing to 39 s.", "BoltzTraP2, band interpolation and Boltzmann transport, 2 runs (4 atoms, 12 bands): 16 s (163 irreducible k-points) and 22 s (301 irreducible k-points) on 4 vCPUs (Intel Xeon).", "Together these used 13 vCPU-minutes."]}}